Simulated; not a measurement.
{"material": "amorphous SrTiO₃", "defect": "Sr vacancy", "method": "These results are calculated by density functional theory, in the hybrid HSE06 unless a key names another functional. The film is modelled by 6 periodic cells, with no surface, which were chosen from 8 for a low energy and a wide gap. First the learned potential PET-MAD-S 1.6 quenched them from the melt at about 60 K/ps, with springs to keep hot anions from pairing. r²SCAN then aged each by keeping whichever of over 100 local disturbances lowered it, and r²SCAN+rVV10 relaxed it to zero stress. Plain r²SCAN then relaxed its atoms once more. Each site is a random Sr atom of a cell. The film only relaxes about the defect, and isn't melted or annealed with it. The search can move the defect by a bond or more, and to another place at each charge. Our plane-wave PAW DFT code relaxed each charge at fixed volume and spin, first in r²SCAN (500 eV) from distorted starts and from the neighbouring charges' structures, and then in HSE06 (450 eV) from the best of those, at Γ. Spin–orbit coupling and zero-point motion are left out. Charged cells have Kumagai and Oba's correction, and vertical levels that of Gake et al., both in our own code, with the film's dielectric constants from perturbation theory in r²SCAN, at Γ in one to three of its cells.", "known_error": "In our tests, mostly on vacancies, H and main-group guests in oxides and nitrides, a site's thermodynamic level in HSE06 moved by 0.05 eV in VASP at the same structures (root mean square), by 0.2 in a cell four times as large, and by 0.2 with 60% more starts, which moved a mean of six sites by 0.1. Most hardly moved, and a few by 1 eV or more. Those starts moved HSE06's vertical levels by 0.4 eV, and formation energies in both HSE06 and r²SCAN by 0.2, apart from two sites in Si₃N₄. Where we compared them, HSE06's gaps of such cells lay from about 1.5 eV under measured ones (SiO₂ and AlN) to about 1 over (Nb₂O₅), so whether a level near an edge is in a real film's gap isn't settled.", "check_against_measurements": "In HSE06, eleven vertical levels in amorphous oxides were 0.9 eV from measured absorption, photoemission and detrapping energies (root mean square), which misses our bar of 0.6, though an absorption also has the attraction that these leave out. The error in a change was 1.2 eV, against 2.1 for predicting none. HSE06's thermodynamic levels in two silicate glasses failed against redox potentials in melts: under 80% of pairs were in order, and changes were worse than predicting none. A melt compensates each charge and these cells don't, and the errors follow the defect's charge, by about 1 eV for each unit.", "definitions": "A level is the Fermi level at which two relaxed charges are equal in energy, whatever barrier lies between them. A vertical level keeps the atoms of its first charge, and has no attraction between electron and hole. Each method's edges are its own highest filled and lowest empty levels of the same cell with nothing added. They can be tail states, and they and the film's own traps can lie on the miscoordinated atoms that a fast quench leaves. U is the level at which a charge gains an electron less that at which it loses one. It is given only at sites where every carrier is on or beside the defect, so its mean needn't be the difference of the mean levels. A carrier counts as spread if under about half of it lies in a sphere of 15 atoms' volume. So small a cell can't hold a shallow, hydrogen-like state. A state with no unpaired electron is spin-restricted. Each method has its own state of each charge, which is the lowest that it found, except that one with a spread carrier has to be 0.7 eV lower to count, and one with a carrier trapped elsewhere 0.5 eV. Charges that weren't tried can be lower, as the film itself can trap further carriers. A bond is any contact within 0.45 Å of the covalent radii's sum that no third atom bridges at over 80°. Formation energies have the Fermi level at the method's own valence edge, and exchange atoms with fcc Sr. They leave out what the glass itself gained, where undoing the defect shows a gain. That as first relaxed is of the vacancy where it was made, with no search. An atom's spin or share is that in its Voronoi cell.", "charges_tried": ["0", "−1", "−2"], "site": "5 of 6", "place_angstrom": [8.48, 2.77, 6.85], "bonds_of_the_Sr_that_was_there_in_r2scan": "O at 2.44, O at 2.50, O at 2.55, O at 2.57, O at 2.61, O at 2.68 Å", "the_host_cells_atoms_by_number_of_bonds_in_r2scan": {"O": {"3": 14, "4": 40, "5": 9}, "Sr": {"4": 1, "6": 6, "7": 7, "8": 6, "9": 1}, "Ti": {"4": 6, "5": 13, "6": 2}}, "structure_before_relaxing_made_from_the_r2scan_host": {"lattice_angstrom": [[11.443, -0.013, 0.258], [-0.013, 11.755, 0.072], [0.257, 0.072, 11.609]], "positions_angstrom": {"O1": [4.34, 10.7, 6.06], "O2": [10.45, 4.38, 7.24], "O3": [7.35, 6.31, 5.52], "O4": [7.65, 3.07, 11.07], "O5": [8.43, 11.63, 3.08], "O6": [7.94, 4.73, 8.48], "O7": [0.7, 8.06, 2.17], "O8": [5.87, 0.9, 9.44], "O9": [1.6, 5.86, 6.23], "O10": [5.64, 9.7, 1.68], "O11": [1.73, 10.76, 7.33], "O12": [8.86, 8.79, 3.14], "O13": [4.1, 3.38, 1.82], "O14": [6.1, 6.74, 1.42], "O15": [4.25, 10.27, 8.9], "O16": [2.01, 8.02, 4.52], "O17": [1.62, 9.99, 0.01], "O18": [11.07, 3.3, 2.22], "O19": [4.12, 8.38, 11.64], "O20": [3.61, 1.68, 7.8], "O21": [8.29, 1.1, 8.62], "O22": [6.29, 0.63, 0.4], "O23": [1.92, 2.21, 3.44], "O24": [10.92, 5.05, 10.88], "O25": [8.32, 4.06, 1.99], "O26": [9.1, 7.48, 9.55], "O27": [6.93, 8.7, 7.88], "O28": [6.78, 1.25, 5.83], "O29": [1.42, 7.29, 11.26], "O30": [10.83, 2.08, 9.35], "O31": [1.5, 4.2, 8.92], "O32": [3.28, 1.31, 10.6], "O33": [2.77, 9.96, 2.52], "O34": [6.41, 3.87, 4.33], "O35": [11.38, 11.18, 10.35], "O36": [10.83, 11.77, 7.63], "O37": [3.12, 6.99, 1.96], "O38": [9.72, 2.62, 4.62], "O39": [10.05, 9.52, 0.48], "O40": [3.29, 8.16, 7.22], "O41": [9.75, 6.94, 1.4], "O42": [9.05, 0.6, 10.99], "O43": [6.82, 9.38, 10.59], "O44": [9.16, 10.25, 9.05], "O45": [3.76, 3.14, 5.32], "O46": [4.75, 3.79, 9.49], "O47": [4.45, 5.95, 5.08], "O48": [1.23, 6.91, 8.7], "O49": [-0.01, 8.61, 6.85], "O50": [5.95, 3.65, 6.85], "O51": [1.03, 10.86, 4.77], "O52": [1.07, 2.55, 6.78], "O53": [9.89, 10.51, 5.44], "O54": [0.07, 0.87, 0.72], "O55": [2.14, 4.75, 11.5], "O56": [11.34, 10.33, 2.57], "O57": [6.95, 10.01, 5.02], "O58": [4.85, 1.55, 3.76], "O59": [4.7, 8.03, 3.62], "O60": [6.16, 5.99, 10.2], "O61": [2.41, 4.99, 3.53], "O62": [5.42, 6.05, 7.55], "O63": [10.15, 5.37, 3.9], "Sr64": [5.04, 10.84, 3.7], "Sr65": [5.62, 8.16, 5.9], "Sr66": [10.92, 0.76, 3.5], "Sr67": [7.92, 6.43, 3.09], "Sr68": [4.25, 5.22, 0.27], "Sr69": [1.53, 0.77, 8.87], "Sr70": [3.31, 4.34, 7.3], "Sr71": [9.17, 6.46, 7.28], "Sr72": [0.46, 4.13, 4.95], "Sr73": [6.42, 2.5, 1.97], "Sr74": [2.6, 0.95, 5.59], "Sr75": [4.97, 7.93, 9.34], "Sr76": [6.53, 11.28, 7.51], "Sr77": [7.78, 10.48, 0.9], "Sr78": [8.44, 5.74, 11.17], "Sr79": [11.22, 8.72, 9.87], "Sr80": [4.69, 10.92, 11.26], "Sr81": [1.95, 2.4, 0.84], "Sr82": [0.48, 5.67, 1.74], "Sr83": [10.16, 2.73, 11.69], "Ti84": [7.4, 1.41, 10.54], "Ti85": [1.54, 7.42, 6.98], "Ti86": [4.41, 1.97, 9.35], "Ti87": [3.33, 3.31, 3.5], "Ti88": [9.64, 3.79, 3.23], "Ti89": [9.81, 0.26, 9.21], "Ti90": [7.98, 8.91, 9.33], "Ti91": [11.54, 3.4, 8.27], "Ti92": [1.34, 9.54, 3.39], "Ti93": [11.37, 10.42, 6.56], "Ti94": [3.36, 10.01, 7.39], "Ti95": [6.2, 4.89, 8.77], "Ti96": [5.63, 2.43, 5.22], "Ti97": [8.51, 10.29, 4.24], "Ti98": [2.12, 8.31, 0.69], "Ti99": [4.94, 8.05, 1.75], "Ti100": [3.2, 6.8, 3.87], "Ti101": [0.03, 10.91, 0.3], "Ti102": [1.11, 5.52, 10.19], "Ti103": [10.31, 8.51, 1.99], "Ti104": [5.98, 5.17, 5.72]}}, "gap_in_hse06_ev": 4.97, "gap_in_r2scan_ev": 3.64, "levels": [{"charges": "0/−1", "above_valence_edge_in_hse06_ev": 2.09, "below_conduction_edge_in_hse06_ev": 2.87, "above_valence_edge_in_r2scan_ev": 1.07}, {"charges": "−1/−2", "above_valence_edge_in_hse06_ev": 1.49, "below_conduction_edge_in_hse06_ev": 3.48, "above_valence_edge_in_r2scan_ev": 0.76}, {"charges": "0/−2", "above_valence_edge_in_hse06_ev": 1.79, "below_conduction_edge_in_hse06_ev": 3.18, "above_valence_edge_in_r2scan_ev": 0.91}], "vertical_levels": [{"from_charge": "−1", "to_charge": "−2", "above_valence_edge_in_hse06_ev": 3.4, "below_conduction_edge_in_hse06_ev": 1.56}, {"from_charge": "−2", "to_charge": "−1", "above_valence_edge_in_hse06_ev": 0.31, "below_conduction_edge_in_hse06_ev": 4.65}], "u_by_charge_in_hse06_ev": {"−1": -0.61}, "neutral_formation_energy_as_first_relaxed_in_r2scan_ev": 9.22, "states_in_hse06": [{"charge": "0", "unpaired_electrons": 0, "carriers": "on or beside the defect", "lowest_of_the_charges_tried_at_fermi_levels": "below 1.79 eV", "formation_energy_in_r2scan_ev": 8.64, "Sr_atoms_that_moved_over_1.2_angstrom_and_may_have_moved_the_defect": 2, "new_bonds_between_anions": ["O25–O42 at 1.47 Å"], "other_minima": [{"uncorrected_energy_over_this_in_hse06_ev": 0.39, "unpaired_electrons": 0}], "unpaired_electrons_tried_in_either_method": [0, 2], "starts": {"HSE06": 3, "r²SCAN": 35}, "largest_force_ev_per_angstrom": 0.031, "relaxed_positions_of_atoms_that_moved_over_0.15_angstrom": {"O1": [4.29, 10.86, 6.47], "O2": [10.19, 3.93, 7.29], "O3": [7.48, 6.54, 5.92], "O4": [6.67, 3.0, 10.2], "O5": [8.47, 11.15, 3.22], "O6": [7.72, 5.17, 9.02], "O7": [0.89, 8.91, 2.49], "O8": [5.5, 0.67, 9.03], "O9": [1.59, 5.79, 5.83], "O10": [5.84, 9.79, 1.68], "O11": [0.9, 10.22, 8.19], "O12": [9.15, 8.24, 3.78], "O13": [4.12, 3.54, 1.37], "O14": [5.9, 6.76, 1.35], "O15": [3.59, 10.19, 9.2], "O16": [2.36, 8.03, 4.77], "O17": [1.45, 10.31, 0.36], "O18": [11.38, 2.31, -0.37], "O19": [3.98, 8.59, 11.75], "O20": [2.74, 0.86, 7.81], "O21": [8.32, 1.38, 8.79], "O22": [6.37, 0.6, 0.12], "O23": [2.4, 2.36, 3.1], "O24": [10.92, 5.44, 9.96], "O25": [8.85, 3.54, 0.57], "O26": [9.01, 7.98, 9.52], "O27": [6.5, 9.02, 7.97], "O28": [6.87, 1.25, 5.28], "O29": [1.25, 7.5, 11.64], "O30": [10.88, 1.25, 8.36], "O31": [1.3, 3.61, 8.17], "O33": [3.35, 10.54, 3.63], "O34": [6.5, 4.45, 4.33], "O35": [10.35, 11.17, 10.56], "O36": [9.67, 10.32, 7.94], "O37": [3.1, 7.48, 2.19], "O38": [11.05, 3.05, 2.33], "O39": [10.28, 9.35, 1.32], "O40": [3.1, 8.47, 7.23], "O41": [9.16, 6.81, 1.4], "O42": [8.81, 2.21, 11.83], "O43": [6.57, 8.64, 10.64], "O44": [7.81, 10.97, 9.8], "O45": [4.12, 2.9, 5.2], "O46": [4.32, 3.35, 8.81], "O47": [4.55, 6.16, 5.39], "O48": [1.91, 6.45, 8.4], "O49": [-0.04, 8.09, 6.72], "O50": [6.28, 3.66, 6.74], "O51": [1.41, 10.46, 5.73], "O52": [0.5, 2.31, 5.44], "O53": [10.16, 10.55, 5.45], "O54": [-0.89, 0.38, 1.3], "O55": [1.92, 4.73, 10.97], "O56": [12.21, 11.24, 3.47], "O57": [7.12, 9.96, 5.21], "O58": [5.44, 2.14, 3.2], "O59": [5.09, 7.84, 3.6], "O60": [5.44, 5.62, 10.41], "O61": [3.1, 5.07, 3.38], "O62": [5.3, 5.82, 7.78], "O63": [11.25, 6.3, 2.96], "Sr64": [5.87, 11.43, 3.59], "Sr65": [5.28, 8.57, 5.95], "Sr66": [10.49, 0.95, 4.13], "Sr67": [7.34, 6.56, 3.36], "Sr68": [3.58, 5.64, 0.54], "Sr69": [1.14, 0.34, 9.74], "Sr70": [3.34, 4.44, 6.9], "Sr71": [9.32, 6.36, 7.6], "Sr72": [0.74, 4.42, 3.97], "Sr73": [6.35, 2.86, 1.09], "Sr74": [2.64, 0.92, 5.2], "Sr75": [4.53, 7.81, 9.26], "Sr76": [6.66, 11.47, 7.16], "Sr77": [8.19, 10.66, 0.78], "Sr78": [7.72, 6.56, 11.12], "Sr79": [11.19, 8.73, 10.28], "Sr81": [2.08, 2.5, 0.65], "Sr82": [-0.49, 5.2, 0.57], "Sr83": [9.27, 3.45, 9.57], "Ti84": [6.93, 1.23, 10.02], "Ti85": [1.69, 7.33, 6.66], "Ti86": [3.92, 1.62, 8.97], "Ti87": [3.86, 3.28, 3.19], "Ti88": [10.33, 2.09, 0.98], "Ti89": [9.57, -0.04, 9.01], "Ti90": [7.61, 9.17, 9.33], "Ti91": [11.45, 2.73, 7.38], "Ti92": [1.86, 9.81, 4.0], "Ti93": [11.28, 9.92, 6.97], "Ti94": [2.96, 10.36, 7.59], "Ti95": [5.97, 4.6, 9.08], "Ti96": [6.01, 2.78, 5.06], "Ti97": [8.72, 9.93, 4.48], "Ti98": [2.01, 8.49, 0.93], "Ti99": [4.97, 8.23, 1.73], "Ti100": [3.51, 6.8, 3.97], "Ti101": [0.14, 10.57, 1.6], "Ti102": [1.17, 5.05, 9.35], "Ti103": [10.31, 7.72, 2.45], "Ti104": [6.16, 5.4, 6.09]}}, {"charge": "−1", "unpaired_electrons": 1, "carriers": "on or beside the defect", "formation_energy_in_r2scan_ev": 9.71, "correction_included_in_hse06_ev": 0.33, "Sr_atoms_that_moved_over_1.2_angstrom_and_may_have_moved_the_defect": 2, "atoms_with_most_spin": [{"atom": "O25", "spin": 0.57, "from_where_the_vacancy_was_made_angstrom": 5.6, "bonds": "Ti at 2.01, Sr at 2.56, Sr at 2.59, Sr at 2.66 Å"}, {"atom": "O42", "spin": 0.44, "from_where_the_vacancy_was_made_angstrom": 4.9, "bonds": "Ti at 1.94, Ti at 2.32, Sr at 2.60, Sr at 2.62, Sr at 2.81 Å"}], "other_minima": [{"uncorrected_energy_over_this_in_hse06_ev": 0.51, "unpaired_electrons": 1}, {"uncorrected_energy_over_this_in_hse06_ev": 0.59, "unpaired_electrons": 1}], "unpaired_electrons_tried_in_either_method": [1], "starts": {"HSE06": 3, "r²SCAN": 22}, "largest_force_ev_per_angstrom": 0.033, "relaxed_positions_of_atoms_that_moved_over_0.15_angstrom": {"O1": [4.31, 10.86, 6.48], "O2": [10.19, 3.93, 7.26], "O3": [7.51, 6.56, 5.93], "O4": [6.71, 2.94, 10.18], "O5": [8.55, 11.25, 3.21], "O6": [7.75, 5.13, 9.0], "O7": [0.95, 8.92, 2.47], "O8": [5.54, 0.62, 9.12], "O9": [1.62, 5.8, 5.79], "O10": [5.89, 9.74, 1.68], "O11": [0.94, 10.26, 8.15], "O12": [9.2, 8.3, 3.77], "O13": [4.1, 3.49, 1.33], "O14": [5.95, 6.71, 1.35], "O15": [3.61, 10.17, 9.2], "O16": [2.41, 8.04, 4.75], "O17": [1.57, 10.31, 0.35], "O18": [11.29, 2.43, -0.45], "O19": [4.02, 8.53, 11.74], "O20": [2.79, 0.85, 7.82], "O21": [8.25, 1.27, 8.67], "O22": [6.2, 0.59, 0.2], "O23": [2.38, 2.36, 3.1], "O24": [10.91, 5.46, 9.93], "O25": [8.83, 3.61, 0.6], "O26": [9.03, 7.97, 9.5], "O27": [6.53, 9.07, 7.96], "O28": [6.84, 1.27, 5.26], "O29": [1.26, 7.51, 11.63], "O30": [10.86, 1.28, 8.37], "O31": [1.3, 3.61, 8.15], "O33": [3.41, 10.56, 3.63], "O34": [6.53, 4.49, 4.34], "O35": [10.44, 11.08, 10.49], "O36": [9.69, 10.34, 7.9], "O37": [3.14, 7.46, 2.19], "O38": [10.96, 3.01, 2.28], "O39": [10.35, 9.38, 1.31], "O40": [3.13, 8.47, 7.22], "O41": [9.19, 6.88, 1.39], "O42": [8.86, 1.62, 11.47], "O43": [6.57, 8.53, 10.6], "O44": [7.87, 10.93, 9.93], "O45": [4.13, 2.9, 5.18], "O46": [4.36, 3.32, 8.8], "O47": [4.56, 6.17, 5.42], "O48": [1.91, 6.44, 8.38], "O49": [-0.01, 8.11, 6.7], "O50": [6.28, 3.67, 6.74], "O51": [1.45, 10.46, 5.69], "O52": [0.53, 2.32, 5.43], "O53": [10.21, 10.6, 5.43], "O54": [-0.74, 0.41, 1.18], "O55": [1.91, 4.75, 10.96], "O56": [12.27, 11.25, 3.44], "O57": [7.17, 10.01, 5.17], "O58": [5.47, 2.19, 3.18], "O59": [5.13, 7.81, 3.59], "O60": [5.48, 5.55, 10.42], "O61": [3.14, 5.06, 3.35], "O62": [5.32, 5.81, 7.8], "O63": [11.26, 6.3, 2.95], "Sr64": [5.92, 11.47, 3.51], "Sr65": [5.32, 8.62, 5.93], "Sr66": [10.57, 1.02, 4.0], "Sr67": [7.4, 6.58, 3.36], "Sr68": [3.6, 5.61, 0.52], "Sr69": [1.12, 0.4, 9.7], "Sr70": [3.36, 4.43, 6.91], "Sr71": [9.35, 6.33, 7.62], "Sr72": [0.76, 4.42, 3.93], "Sr73": [6.42, 2.86, 1.05], "Sr74": [2.67, 0.92, 5.21], "Sr75": [4.57, 7.79, 9.25], "Sr76": [6.69, 11.52, 7.18], "Sr77": [8.34, 10.82, 0.76], "Sr78": [7.77, 6.5, 11.12], "Sr79": [11.22, 8.72, 10.24], "Sr81": [1.97, 2.5, 0.66], "Sr82": [-0.55, 5.18, 0.56], "Sr83": [9.26, 3.35, 9.57], "Ti84": [7.01, 1.17, 10.14], "Ti85": [1.72, 7.33, 6.64], "Ti86": [3.97, 1.59, 9.01], "Ti87": [3.87, 3.27, 3.14], "Ti88": [10.17, 2.13, 0.83], "Ti89": [9.57, -0.05, 9.0], "Ti90": [7.62, 9.15, 9.36], "Ti91": [11.45, 2.74, 7.36], "Ti92": [1.91, 9.82, 3.98], "Ti93": [11.3, 9.94, 6.94], "Ti94": [2.98, 10.36, 7.6], "Ti95": [6.01, 4.56, 9.07], "Ti96": [6.01, 2.8, 5.04], "Ti97": [8.78, 10.0, 4.45], "Ti98": [2.05, 8.47, 0.92], "Ti99": [5.02, 8.19, 1.7], "Ti100": [3.55, 6.79, 3.97], "Ti101": [0.22, 10.61, 1.56], "Ti102": [1.16, 5.05, 9.34], "Ti103": [10.36, 7.76, 2.44], "Ti104": [6.19, 5.41, 6.09]}}, {"charge": "−2", "unpaired_electrons": 0, "lowest_of_the_charges_tried_at_fermi_levels": "above 1.79 eV", "formation_energy_in_r2scan_ev": 10.47, "correction_included_in_hse06_ev": 0.78, "Sr_atoms_that_moved_over_1.2_angstrom_and_may_have_moved_the_defect": 3, "unpaired_electrons_tried_in_either_method": [0, 2], "starts": {"HSE06": 2, "r²SCAN": 16}, "largest_force_ev_per_angstrom": 0.019, "relaxed_positions_of_atoms_that_moved_over_0.15_angstrom": {"O1": [4.31, 10.9, 6.56], "O2": [10.21, 3.89, 7.27], "O3": [7.52, 6.56, 5.98], "O4": [6.8, 2.89, 10.2], "O5": [8.63, 11.3, 3.19], "O6": [7.76, 5.09, 8.98], "O7": [1.05, 8.91, 2.52], "O8": [5.56, 0.58, 9.27], "O9": [1.61, 5.8, 5.88], "O10": [5.93, 9.69, 1.68], "O11": [0.98, 10.27, 8.16], "O12": [9.22, 8.32, 3.82], "O13": [3.97, 3.49, 1.35], "O15": [3.62, 10.14, 9.29], "O16": [2.45, 8.03, 4.79], "O17": [1.68, 10.3, 0.39], "O18": [11.17, 2.6, -0.48], "O19": [4.08, 8.49, 11.76], "O20": [2.8, 0.81, 7.93], "O23": [2.32, 2.36, 3.16], "O24": [10.88, 5.53, 9.95], "O25": [8.81, 3.65, 0.6], "O26": [9.05, 7.92, 9.44], "O27": [6.52, 9.07, 7.95], "O28": [6.79, 1.29, 5.25], "O29": [1.3, 7.52, 11.66], "O30": [10.88, 1.28, 8.5], "O31": [1.3, 3.64, 8.18], "O32": [3.22, 1.22, 10.71], "O33": [3.49, 10.56, 3.7], "O34": [6.53, 4.53, 4.4], "O35": [10.52, 10.83, 10.48], "O36": [9.73, 10.41, 7.92], "O37": [3.2, 7.41, 2.2], "O38": [10.9, 2.95, 2.28], "O39": [10.41, 9.42, 1.46], "O40": [3.15, 8.48, 7.26], "O41": [9.23, 6.94, 1.42], "O42": [9.01, 1.26, 11.13], "O43": [6.6, 8.42, 10.57], "O44": [7.87, 10.83, 9.97], "O45": [4.11, 2.9, 5.2], "O46": [4.39, 3.27, 8.86], "O47": [4.56, 6.19, 5.49], "O48": [1.87, 6.49, 8.46], "O49": [0.01, 8.14, 6.77], "O50": [6.25, 3.67, 6.76], "O51": [1.46, 10.46, 5.7], "O52": [0.55, 2.28, 5.51], "O53": [10.24, 10.62, 5.43], "O54": [-0.56, 0.44, 1.06], "O55": [1.87, 4.75, 10.99], "O56": [12.35, 11.27, 3.46], "O57": [7.19, 10.08, 5.14], "O58": [5.46, 2.28, 3.17], "O59": [5.18, 7.76, 3.61], "O60": [5.55, 5.42, 10.52], "O61": [3.12, 5.05, 3.44], "O62": [5.31, 5.78, 7.88], "O63": [11.25, 6.29, 3.02], "Sr64": [6.03, 11.57, 3.39], "Sr65": [5.29, 8.72, 5.89], "Sr66": [10.65, 1.06, 3.93], "Sr67": [7.45, 6.58, 3.41], "Sr68": [3.54, 5.6, 0.5], "Sr69": [1.12, 0.33, 9.83], "Sr70": [3.37, 4.41, 6.98], "Sr71": [9.38, 6.28, 7.62], "Sr72": [0.75, 4.42, 4.01], "Sr73": [6.35, 3.03, 1.01], "Sr74": [2.71, 0.89, 5.28], "Sr75": [4.6, 7.79, 9.26], "Sr76": [6.7, 11.57, 7.22], "Sr77": [8.46, 10.74, 0.73], "Sr78": [7.85, 6.43, 11.12], "Sr79": [11.31, 8.55, 10.09], "Sr81": [1.79, 2.46, 0.74], "Sr82": [-0.64, 5.13, 0.63], "Sr83": [9.25, 3.29, 9.57], "Ti84": [7.14, 1.11, 10.25], "Ti85": [1.73, 7.35, 6.69], "Ti86": [4.0, 1.54, 9.12], "Ti87": [3.81, 3.27, 3.16], "Ti88": [9.99, 2.19, 0.71], "Ti89": [9.58, -0.06, 9.14], "Ti90": [7.63, 9.09, 9.34], "Ti91": [11.47, 2.7, 7.43], "Ti92": [1.97, 9.83, 4.0], "Ti93": [11.31, 9.98, 6.97], "Ti94": [2.99, 10.37, 7.69], "Ti95": [6.03, 4.49, 9.11], "Ti96": [5.99, 2.83, 5.06], "Ti97": [8.81, 10.05, 4.44], "Ti98": [2.1, 8.47, 0.95], "Ti99": [5.08, 8.13, 1.71], "Ti100": [3.58, 6.79, 4.0], "Ti101": [0.3, 10.65, 1.57], "Ti102": [1.12, 5.06, 9.39], "Ti103": [10.39, 7.78, 2.5], "Ti104": [6.18, 5.44, 6.15]}}]}